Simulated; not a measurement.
{"formula": "MgCuAgIn", "space_group": "F-43m", "property": "relaxed structure and formation energy", "method": {"name": "r²SCAN", "program": "dft", "known_error": "On alloys and other crystals with few anions or none in our tests, it missed measured formation enthalpies by 0.05 eV per atom and volumes by 1.5% on average. Its competing phases and elements may have used any of our builds. Put on one zero, their energies agreed within 0.13 meV per atom in nine of ten, but about one magnetic run in fifty ended in another state."}, "notes": ["A learned potential took the relaxation's first steps, and DFT finished it. No distortion of lower symmetry was looked for, except any that an order of spins or orbitals brings, so the crystal may be unstable against one.", "The hull is built from a list of measured and predicted phases of these elements, in the same method. Most of those were relaxed by a learned potential and then loosely by DFT, which in a few left the potential's cell as it was.", "In our tests the cohesive energies of 22 transition metals missed by 0.4 eV per atom on average, and a compound carries its elements' errors in proportion.", "The states at the Fermi level are averaged over about 0.1 eV.", "The formation energy is relative to hcp Mg, fcc Cu, fcc Ag and tetragonal In.", "Our list of phases has no other structure of this formula, so none was compared."], "structure": {"cell": {"a": 6.51}, "sites": [["Mg", "4a", 0, 0, 0], ["Cu", "4c", 0.25, 0.25, 0.25], ["Ag", "4d", 0.75, 0.75, 0.75], ["In", "4b", 0.5, 0.5, 0.5]], "relaxed_in": "r²SCAN", "before_relaxation": {"source": "a calculated one from the Open Quantum Materials Database", "space_group": "F-43m", "cell": {"a": 6.58}, "sites": [["Mg", "4a", 0, 0, 0], ["Cu", "4c", 0.25, 0.25, 0.25], ["Ag", "4d", 0.75, 0.75, 0.75], ["In", "4b", 0.5, 0.5, 0.5]]}}, "values": {"formation_energy_eV_per_atom": -0.097, "energy_above_hull_meV_per_atom": 52, "cohesive_energy_eV_per_atom": 2.82, "band_gap_eV": 0.0, "states_at_fermi_level_per_eV_per_atom": 0.2, "unenhanced_sommerfeld_coefficient_mJ_per_K2_per_mol_of_atoms": 0.46, "density_g_per_cm3": 7.48, "volume_Å3_per_atom": 17.24, "magnetic_order": "none", "dimensions_of_bonding": 3, "is_polar": false, "nearest_neighbours_Å": {"Ag–In": 2.82, "Cu–In": 2.82, "Mg–Cu": 2.82}, "neighbours": {"Mg": "4 Cu at 2.82 Å, 4 Ag at 2.82 Å and 6 In at 3.25 Å", "Cu": "4 Mg at 2.82 Å, 4 In at 2.82 Å and 6 Ag at 3.25 Å", "Ag": "4 In at 2.82 Å, 4 Mg at 2.82 Å and 6 Cu at 3.25 Å", "In": "4 Cu at 2.82 Å, 4 Ag at 2.82 Å and 6 Mg at 3.25 Å"}, "lowest_mixture_of_other_formulas": [{"formula": "Mg5Ag6In", "space_group": "Immm", "share_of_atoms": 0.5, "formation_energy_eV_per_atom": -0.198, "structure_is_from": "Alexandria"}, {"formula": "MgCu4In", "space_group": "F-43m", "share_of_atoms": 0.25, "formation_energy_eV_per_atom": -0.121, "structure_is_from": "the Materials Project"}, {"formula": "CuIn2", "space_group": "Fm-3m", "share_of_atoms": 0.25, "formation_energy_eV_per_atom": -0.078, "structure_is_by_analogy": true}], "energy_above_that_mixture_meV_per_atom": 52}, "notes_on_the_results": {"notes": ["No lower state came from starting with parallel spins."]}, "run_times": {"relaxation_and_ground_state": ["The learned potential PET-MAD, first guess at the structure, which DFT may not use (4 atoms): 9 s on 4 vCPUs (Intel Xeon).", "r²SCAN single point, 4 runs (4 atoms): from 5 s (8×8×8 k-mesh, spin-polarised, light settings) to 8 s (5×5×5 k-mesh, spin-polarised) on 4 vCPUs, summing to 24 s.", "r²SCAN relaxation, 2 runs (4 atoms, 4 steps): 10 s (8×8×8 k-mesh) and 27 s (15×15×15 k-mesh) on 4 vCPUs (Intel Xeon).", "r²SCAN single point with band energies (4 atoms, 9×9×9 k-mesh, bands at 108 k-points): 13 s on 4 vCPUs (Intel Xeon).", "Together these used 5.5 vCPU-minutes."]}}